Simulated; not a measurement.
{"formula": "CsSm(CO3)2", "space_group": "C2/c", "property": "point defect", "of": {"defect": "interstitial H"}, "method": {"name": "r²SCAN supercell at one k-point, searched from several starting structures in PBEsol, corrected for its size, and set against HSE06's band edges", "program": "VASP 6.6.1, with our DFT code for the band edges and the permittivity, and pydefect 0.10.1 for the correction", "known_error": "Hydrogen's levels were 0.07 eV from measured ones on average in eight semiconductors, though in wide gaps it came out deep where a shallow state is also seen; formation energies were 0.5 eV off for Schottky and Frenkel pairs, nearly all in halides, and a like calculation of neutral oxygen vacancies was 0.8 eV off."}, "notes": ["Charges from +1 to −1 were calculated, in a supercell of 80 atoms whose images lie 9.5 Å apart. There, at one mean-value k-point, away from Γ, VASP relaxed ten defect structures with PBEsol, and then, with r²SCAN, the best at each charge that the defect held. A relaxation stops, often at its first step in the second functional, once it is predicted to gain under 4 meV more in the first or 8 meV in the second, and that gain is counted. One that runs out of steps may have up to 50 meV left. The size correction (after Kumagai and Oba) uses a static permittivity of 7.7 to 8.0 by axis.", "Aligned by the mean electrostatic potential, HSE06's valence-band top lies 0.86 eV below r²SCAN's, and its conduction-band bottom 0.42 eV above r²SCAN's, whose gap is 4.76 eV with the supercell's settings. The 4f electrons of Sm are held in the core, so any band edge, level or trapping that they would bring is left out. Unless it is said below, a deep level stays put while those edges move, so its depth changes by that edge's shift.", "Only its likeliest places were calculated, so a lower one may have been missed. Only the nearest neighbours are listed, so longer bonds may be left out. HSE06 often makes so wide a gap too narrow, by a few tenths of an eV or, in the widest, by over 2 eV, so levels may lie further from one edge or both than is given, and one just inside the true gap may be missed. The edges' error also passes into the formation energies of charged states, and of those with a shallow or localised carrier.", "The remaining notes are on the crystal's structure and ground state.", "Sm is calculated as trivalent, with its 4f electrons held in the core, so their moment and levels are left out. Its PAW file is pslibrary's, regenerated with an added f projector that was set by agreement with VASP.", "Sm's empty 4f level may really lie below the conduction band, and narrow the gap.", "The gap in r²SCAN is usually too narrow, unless a real 4f level lies inside it."], "caution": "The crystal's structure or ground state is in some doubt; see the notes after the results.", "structure": {"cell": {"a": 9.132, "b": 9.396, "c": 7.411, "beta": 111.13}, "sites": [["Cs", "4e", 0, 0.1, 0.25], ["Sm", "4e", 0, 0.5951, 0.25], ["C", "8f", 0.2207, 0.3739, 0.2401], ["O", "8f", 0.0855, 0.3811, 0.0971], ["O", "8f", 0.1779, 0.2202, 0.753], ["O", "8f", 0.2438, 0.4671, 0.3742]], "relaxed_in": "r²SCAN", "starting_structure": "a calculated one from the Alexandria database"}, "values": {"host_band_gap_eV": 6.05, "stable_charges": [1, -1], "transition_levels": [{"charges": "+1/-1", "above_valence_band_eV": 3.67, "below_conduction_band_eV": 2.38}], "formation_energy_with_fermi_level_at_valence_band_top_eV": {"+1": -1.74, "-1": 5.6}, "formation_energy_with_fermi_level_in_mid_gap_eV": 1.28, "growth_for_these_energies": {"favours_the_defect": "most", "chemical_potentials_from_elements_at_0_K_eV": {"H": -0.71}, "in_equilibrium_with": ["H₂ gas at 1000 K and 1 bar"]}}, "ground_state": {"method": "r²SCAN", "program": "our DFT code", "energy_above_hull_meV_per_atom": 13, "magnetic_order_without_4f_moments": "none"}, "notes_on_the_results": {"notes": ["The level (+1/−1) takes more than one electron at once (negative U), and there the charge 0 lies 0.36 eV higher with its electron self-trapped (and its self-interaction taken out).", "At a charge of +1, it has 1 O at 1.06 Å, and one O atom has moved 0.9 Å towards it. At a charge of −1, it has 1 C at 1.11 Å.", "The following capture's numbers are only for information, and aren't settled, since one of its two states is never stable. At a charge of 0 the defect can capture a hole from the valence-band top, which frees 4.03 eV. The atoms then move, by 3.5 amu^½ Å in mass-weighted distance, and give 2.47 eV to phonons, so the emission peaks at 1.56 eV. Of that relaxation, 0.40 eV is the correction for the cell's size, mostly for the ions' polarisation beyond it. The motion and its forces are only those within the cell. By the forces that set off that motion, the phonons' mean energy is 101 meV, and so the Huang–Rhys factor is 25. That makes the band 1.17 eV wide at half its height in the cold, and 1.20 eV at 300 K. The two states' parabolas cross 0.25 eV up, which is the classical barrier to capture without light. Any error in HSE06's gap passes into these energies. This capture is at the level (+1/0), 4.03 eV above the valence-band top and 2.01 eV below the conduction-band bottom. That isn't among the levels above, since the state at a charge of 0 misses being stable by 0.36 eV where it comes nearest. In that state the electron traps itself. 40% of its orbital is on one C, with 51% in all on three O nearby. The C's 3 bonds to O, of 1.26 to 1.34 Å, lengthen by between 0.06 and 0.15 Å. The C moves 0.34 Å out of the plane of those three.", "With the Fermi level at the valence-band top, the formation energy is 2.29 eV at a charge of 0. By these runs that charge is never stable.", "H₂ is taken as no richer than at 1000 K and 1 bar, and all else is at 0 K. Steam and hydrogen's other gaseous compounds are counted only as solids at 0 K, so in a crystal that hydrogen reduces easily the true formation energy is higher. With the Fermi level less than 1.74 eV above the valence-band top, or less than 0.45 eV below the conduction-band bottom, its energy is below zero, so it would form until it had pushed the Fermi level back.", "The remaining notes are on the crystal's structure and ground state.", "The crystal lies 13 meV per atom above another structure of this formula, one built by analogy with a form of CsPrC₂O₆, in space group P-1."]}, "run_times": {"this_property": ["Our DFT code, r²SCAN single point (20 atoms, 36 k-points): 16 s on 4 vCPUs (Intel Xeon).", "Our DFT code, HSE06 single point with band energies (20 atoms, 18 k-points, bands at 1 k-point): 37 s on 16 vCPUs (AMD EPYC).", "Our DFT code, r²SCAN single point with band energies (20 atoms, 63 k-points, bands at 4 k-points): 33 s on 4 vCPUs (Intel Xeon).", "Our DFT code, r²SCAN DFPT Γ-point phonons, permittivity and Born charges with their ground state (20 atoms, 36 k-points): 3.6 min on 16 vCPUs (AMD EPYC).", "pydefect, finite-size charge corrections, 18 runs: 2 to 4 s each on 4 vCPUs, summing to 46 s.", "Its runs, timed or not, include those on the perfect crystal, and any on an element, but not those behind its hull of competing phases."]}}